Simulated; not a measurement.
{"formula": "Mg2(BO3)F", "space_group": "Pnma", "property": "point defect", "of": {"defect": "interstitial H"}, "method": {"name": "HSE06 supercell at one k-point, with the atoms held where r²SCAN left them after a search in PBEsol, and corrected for its size", "program": "VASP 6.6.1, with our DFT code for the band gap and the permittivities, and pydefect 0.10.1 for the correction", "known_error": "Hydrogen's levels were 0.09 eV from measured ones on average in eight semiconductors, though in wide gaps it came out deep where a shallow state is also seen."}, "notes": ["Charges from +1 to −1 were calculated, in a supercell of 112 atoms whose images lie 11.2 Å apart. There, at one mean-value k-point, away from Γ, VASP relaxed eleven defect structures with PBEsol, and then, with r²SCAN, the best at each charge that the defect held. A relaxation stops, often at its first step in the second functional, once it is predicted to gain under 4 meV more in the first or 8 meV in the second, and that gain is counted. One that runs out of steps may have up to 50 meV left. The size correction (after Kumagai and Oba) uses a static permittivity of 5.9 to 9.1 by axis.", "Only its likeliest places were calculated, so a lower one may have been missed. Only the nearest neighbours are listed, so longer bonds may be left out.", "The remaining notes are on the crystal's structure and ground state.", "The gap in r²SCAN is typically 20 to 30% too narrow, by our tests."], "caution": "Some of these results are doubtful; see the notes after them.", "structure": {"cell": {"a": 9.328, "b": 3.091, "c": 9.41}, "sites": [["Mg", "4c", 0.1017, 0.25, 0.1813], ["Mg", "4c", 0.1345, 0.25, 0.57], ["B", "4c", 0.173, 0.25, 0.87], ["O", "4c", 0.0285, 0.25, 0.8571], ["O", "4c", 0.2387, 0.25, 0.0025], ["O", "4c", 0.2569, 0.25, 0.7483], ["F", "4c", 0.0081, 0.25, 0.39]], "relaxed_in": "r²SCAN", "starting_structure": "a measured one from the Crystallography Open Database"}, "values": {"host_band_gap_eV": 6.54, "stable_charges": [1, -1], "transition_levels": [{"charges": "+1/-1", "above_valence_band_eV": 4.17, "below_conduction_band_eV": 2.37}]}, "ground_state": {"method": "r²SCAN", "program": "our DFT code", "energy_above_hull_meV_per_atom": 4, "magnetic_order": "none"}, "notes_on_the_results": {"notes": ["VASP then ran HSE06 on four of the defect's structures and on the perfect cell, with the atoms held. Those are the states that were stable in r²SCAN or might become so, and the hybrid hasn't tested any other charge. The valence-band top is the perfect cell's highest level, moved by r²SCAN's step from its k-point to the true top, and the gap of 6.5 eV is HSE06's by our DFT code.", "As the Fermi level rises through the gap, the defect's charge goes from +1 to −1. (+1/−1) lies 4.17 eV above the valence-band top and 2.37 eV below the conduction-band bottom. It takes more than one electron at once (negative U), and there the charge 0 lies 1.45 eV higher.", "Counting from the valence-band top, the study from r²SCAN's energies, in the same gap, has (+1/−1) at 4.15 eV.", "At a charge of +1, it has 1 O at 1.06 Å. At a charge of −1, it has 2 B at 1.33 Å.", "HSE06 often makes so wide a gap too narrow, by a few tenths of an eV or, in the widest, by over 2 eV, so levels may lie further from one edge or both than is given, and one just inside the true gap may be missed."]}, "run_times": {"this_property": ["Our DFT code, r²SCAN single point (28 atoms, 32 k-points): 9 s on 4 vCPUs (AMD EPYC).", "Our DFT code, HSE06 single point with band energies (28 atoms, 24 k-points, bands at 2 k-points): 66 s on 16 vCPUs (AMD EPYC).", "Our DFT code, r²SCAN single point with band energies (28 atoms, 108 k-points, bands at 4 k-points): 21 s on 4 vCPUs (AMD EPYC).", "Our DFT code, r²SCAN DFPT Γ-point phonons, permittivity and Born charges with their ground state (28 atoms, 32 k-points, further k-points of its own for the field's response): 67 s on 16 vCPUs (AMD EPYC).", "pydefect, finite-size charge corrections, 17 runs: 2 to 4 s each on 4 vCPUs (AMD EPYC), summing to 41 s.", "Its runs, timed or not, include those on the perfect crystal, and the semilocal search for the defect's structures."]}}